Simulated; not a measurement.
{"formula": "C13H8N3O7Re", "space_group": "P-1", "property": "electric field gradients and quadrupole couplings", "method": {"name": "r²SCAN+rVV10", "program": "dft", "known_error": "In our tests on 74 crystals, 83 quadrupole couplings of various elements lay typically 10% from the measured ones, and within 25% four times in five, though small ones can be far off."}, "notes": ["The gradients are for atoms at rest. Vzz is the tensor's principal value of largest size. A coupling is the size of eQVzz/h, for the isotope's tabulated quadrupole moment Q (Stone, IAEA, INDC(NDS)-0833, 2021). A site's number counts its element's sites in the structure's order. The gradients are calculated with harder PAW data than usual, which can change the gradients at elements other than Re by about a tenth.", "Spin–orbit coupling is left out, which can move the gradients at and beside Re. In our tests it moved some heavy elements' by next to nothing, and Bi's in Bi₂Se₃ by over half.", "Our tests had no ²H, and no ¹⁴N in a molecule. Where water or a CH₃, NH₃ or NH₄ group turns, a measured coupling is an average, and can be far smaller."], "caution": "Some of these results are doubtful; see the notes after them.", "values": {"sites": {"Re": {"Vzz_1e21_V_per_m2": 10.8, "asymmetry": 0.3, "Vzz_axis": "at 16° to its shortest bond (to C)", "isotope": "187Re", "quadrupole_coupling_size_MHz": 506, "highest_NQR_line_MHz": 149}, "C1": {"Vzz_1e21_V_per_m2": 4.13, "asymmetry": 0.12}, "C2": {"Vzz_1e21_V_per_m2": -2.62, "asymmetry": 0.21}, "C3": {"Vzz_1e21_V_per_m2": -7.09, "asymmetry": 0.02}, "C4": {"Vzz_1e21_V_per_m2": 2.97, "asymmetry": 0.84}, "C5": {"Vzz_1e21_V_per_m2": 4.82, "asymmetry": 0.08}, "C6": {"Vzz_1e21_V_per_m2": 3.81, "asymmetry": 0.7}, "C7": {"Vzz_1e21_V_per_m2": -2.93, "asymmetry": 0.05}, "C8": {"Vzz_1e21_V_per_m2": 3.23, "asymmetry": 0.34}, "C9": {"Vzz_1e21_V_per_m2": 4.2, "asymmetry": 0.36}, "C10": {"Vzz_1e21_V_per_m2": -2.62, "asymmetry": 0.48}, "C11": {"Vzz_1e21_V_per_m2": -7.35, "asymmetry": 0.03}, "C12": {"Vzz_1e21_V_per_m2": -7.4, "asymmetry": 0.02}, "C13": {"Vzz_1e21_V_per_m2": 4.28, "asymmetry": 0.61}, "O1": {"Vzz_1e21_V_per_m2": 0.74, "asymmetry": 0.94, "isotope": "17O", "quadrupole_coupling_size_MHz": 0.456, "highest_NQR_line_MHz": 0.122}, "O2": {"Vzz_1e21_V_per_m2": 10.5, "asymmetry": 0.72, "isotope": "17O", "quadrupole_coupling_size_MHz": 6.51, "highest_NQR_line_MHz": 1.8}, "O3": {"Vzz_1e21_V_per_m2": -11.9, "asymmetry": 0.48, "isotope": "17O", "quadrupole_coupling_size_MHz": 7.37, "highest_NQR_line_MHz": 2.12}, "O4": {"Vzz_1e21_V_per_m2": 0.57, "asymmetry": 0.07, "isotope": "17O", "quadrupole_coupling_size_MHz": 0.355, "highest_NQR_line_MHz": 0.106}, "O5": {"Vzz_1e21_V_per_m2": 0.4, "asymmetry": 0.16, "isotope": "17O", "quadrupole_coupling_size_MHz": 0.249, "highest_NQR_line_MHz": 0.074}, "O6": {"Vzz_1e21_V_per_m2": 11.8, "asymmetry": 0.06, "isotope": "17O", "quadrupole_coupling_size_MHz": 7.29, "highest_NQR_line_MHz": 2.19}, "O7": {"Vzz_1e21_V_per_m2": -15.2, "asymmetry": 0.01, "isotope": "17O", "quadrupole_coupling_size_MHz": 9.39, "highest_NQR_line_MHz": 2.82}, "N1": {"Vzz_1e21_V_per_m2": -5.79, "asymmetry": 0.16, "isotope": "14N", "quadrupole_coupling_size_MHz": 2.86, "highest_NQR_line_MHz": 2.26}, "N2": {"Vzz_1e21_V_per_m2": -4.08, "asymmetry": 0.68, "isotope": "14N", "quadrupole_coupling_size_MHz": 2.01, "highest_NQR_line_MHz": 1.85}, "N3": {"Vzz_1e21_V_per_m2": -3.51, "asymmetry": 0.57, "isotope": "14N", "quadrupole_coupling_size_MHz": 1.73, "highest_NQR_line_MHz": 1.55}, "H1": {"Vzz_1e21_V_per_m2": 2.75, "asymmetry": 0.03, "isotope": "2H", "quadrupole_coupling_size_MHz": 0.19, "highest_NQR_line_MHz": 0.144}, "H2": {"Vzz_1e21_V_per_m2": 2.84, "asymmetry": 0.1, "isotope": "2H", "quadrupole_coupling_size_MHz": 0.196, "highest_NQR_line_MHz": 0.152}, "H3": {"Vzz_1e21_V_per_m2": 2.84, "asymmetry": 0.09, "isotope": "2H", "quadrupole_coupling_size_MHz": 0.197, "highest_NQR_line_MHz": 0.152}, "H4": {"Vzz_1e21_V_per_m2": 2.69, "asymmetry": 0.02, "isotope": "2H", "quadrupole_coupling_size_MHz": 0.186, "highest_NQR_line_MHz": 0.14}, "H5": {"Vzz_1e21_V_per_m2": 2.72, "asymmetry": 0.07, "isotope": "2H", "quadrupole_coupling_size_MHz": 0.188, "highest_NQR_line_MHz": 0.144}, "H6": {"Vzz_1e21_V_per_m2": 2.71, "asymmetry": 0.11, "isotope": "2H", "quadrupole_coupling_size_MHz": 0.187, "highest_NQR_line_MHz": 0.146}, "H7": {"Vzz_1e21_V_per_m2": 2.88, "asymmetry": 0.14, "isotope": "2H", "quadrupole_coupling_size_MHz": 0.199, "highest_NQR_line_MHz": 0.156}, "H8": {"Vzz_1e21_V_per_m2": 1.72, "asymmetry": 0.19, "isotope": "2H", "quadrupole_coupling_size_MHz": 0.119, "highest_NQR_line_MHz": 0.095}}}, "structure": {"cell": {"a": 7.347, "b": 8.299, "c": 12.281, "alpha": 94.41, "beta": 94.02, "gamma": 104.58}, "sites": [["Re", "2i", 0.1239, 0.343, 0.3108], ["C", "2i", 0.0011, 0.7357, 0.0443], ["C", "2i", 0.0306, 0.3284, 0.6698], ["C", "2i", 0.0418, 0.8, 0.6058], ["C", "2i", 0.0689, 0.3137, 0.0639], ["C", "2i", 0.1504, 0.8771, 0.0681], ["C", "2i", 0.1475, 0.9055, 0.8749], ["C", "2i", 0.1928, 0.2778, 0.6852], ["C", "2i", 0.2226, 0.9645, 0.9819], ["C", "2i", 0.2334, 0.4614, 0.095], ["C", "2i", 0.2458, 0.5411, 0.7513], ["C", "2i", 0.2497, 0.4784, 0.4409], ["C", "2i", 0.2901, 0.1989, 0.3261], ["C", "2i", 0.374, 0.1235, 0.0062], ["O", "2i", 0.1465, 0.8929, 0.559], ["O", "2i", 0.2821, 0.4981, 0.1979], ["O", "2i", 0.312, 0.5388, 0.0215], ["O", "2i", 0.3278, 0.568, 0.5157], ["O", "2i", 0.3845, 0.1084, 0.3382], ["O", "2i", 0.4307, 0.1953, 0.9184], ["O", "2i", 0.434, 0.179, 0.1003], ["N", "2i", 0.0038, 0.7689, 0.8519], ["N", "2i", 0.0655, 0.4938, 0.7114], ["N", "2i", 0.3256, 0.4136, 0.7371], ["H", "2i", 0.0639, 0.3368, 0.8926], ["H", "2i", 0.1057, 0.7408, 0.3688], ["H", "2i", 0.2253, 0.1615, 0.661], ["H", "2i", 0.2109, 0.9215, 0.1514], ["H", "2i", 0.2036, 0.9698, 0.8064], ["H", "2i", 0.3221, 0.6625, 0.7902], ["H", "2i", 0.4641, 0.4217, 0.7606], ["H", "2i", 0.4676, 0.6945, 0.0574]], "relaxed_in": "r²SCAN+rVV10", "starting_structure": "a measured one from the Crystallography Open Database"}, "ground_state": {"method": "r²SCAN+rVV10", "program": "dft", "energy_above_hull_meV_per_atom": 190, "magnetic_order": "none"}, "notes_on_the_results": {"notes": ["By Löwdin's projections, Re's d orbitals hold 5.81 electrons, and dxy + dx²−y² − (dxz + dyz)/2 − dz² is −0.04, with z along the axis of Vzz. These counts move charge from anions to cations, so they compare only between sites with like neighbours, and to about 0.03 electron. A positive imbalance makes Vzz more positive, but uneven p orbitals, which aren't counted, often outweigh it.", "Where the asymmetry is near 1, Vzz's sign and axis say little.", "The remaining notes are on the crystal's structure and ground state.", "Its volume ends 7% smaller than in the measured structure from which it began. The calculation leaves out thermal and zero-point expansion.", "In our tests on crystals of molecules, so narrow a gap in r²SCAN+rVV10 was typically 25 to 40% narrower than HSE06's."]}, "run_times": {"this_property": ["r²SCAN+rVV10 single point with electric field gradients (64 atoms, 64 k-points, 800 eV cutoff): 2.2 min on 16 vCPUs (Intel Xeon).", "r²SCAN+rVV10 single point (64 atoms, 64 k-points): 93 s on 16 vCPUs (Intel Xeon).", "Together these used 60 vCPU-minutes."]}}